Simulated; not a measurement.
{"material": "amorphous SiO₂/largely crystalline HfO₂ with an oxide layer of 50% Be and 50% Sn", "family": "dipole layers between amorphous silica and largely crystalline hafnia", "design": {"dopant": "Sn", "codopant": "Be", "share": 50}, "added_cations_1e14_per_cm2": {"Be": 3.63, "Sn": 3.63}, "method": "Learned potentials made this structure. NEP89 quenched the two films, and PET-MAD relaxed them, and then, with every mass set to 25 u, melted the middle of the stack at 5000 K, held it at 3200 K for 4.5 ps, cooled it to 1400 K in 9 ps and then to 100 K, and relaxed it. r²SCAN at 500 eV (PAW, Γ point, dipole correction) then relaxed it for up to 12 steps, towards 0.12 eV/Å. Atoms tagged 0 stayed where the potentials put them, and those tagged 2 moved as one body. The undoped stacks' and crystalline oxides' values were calculated beforehand in the DFT code, with the same PAW files. A threshold shift is the vacuum step of a blank, which is the same stack with a layer of HfO₂, less this stack's.", "check_against_measurements": "This method missed its check: for six elements, differences between mean shifts were 0.32 V off, where 0.25 was allowed and predicting no change gives 0.44. That supports a large change's direction, and not its size. The other quantities are unchecked. No measured shift was compared for Be. No measured shift was compared for Sn.", "limits": "There is no silicon channel, gate metal or fixed charge, and the layer was put at the interface by hand. The potentials have no explicit long-range electrostatics. PET-MAD's energies favour large dipoles more than r²SCAN's do, so it probably exaggerates differences between layers. The slab's free faces can set its gap. The melt's height is fixed by an assumed volume for each oxide, which the added thickness mostly repeats.", "note": "This is one small glass. Its step scatters from glass to glass by 0.6 to 1.2 V, depending on the layer, so only the mean of many is a prediction. A state's shares are as the DFT code divides it among the atoms, and another division would give other shares.", "zero_of_the_shifts": "The blank only adds HfO₂ to HfO₂, which should shift nothing, yet its vacuum step lies 0.26 ± 0.05 V from that of the stack with no layer, for an unknown cause. So the zero of these shifts is unsure by about that much, and those from the blank were mostly more negative than the measured ones.", "threshold_shift_of_all_cells_V": {"mean": -0.002, "standard_error": 0.074, "cells": 120, "mean_from_the_stack_with_no_layer": 0.257}, "r2SCAN": {"vacuum_step_hafnia_less_silica_eV": -1.64, "slab_gap_eV": 2.995, "highest_filled_state_shares": {"O": 0.95, "Si": 0.0, "Hf": 0.05, "Be": 0.0, "Sn": 0.0}, "lowest_empty_state_shares": {"O": 0.57, "Si": 0.01, "Hf": 0.06, "Be": 0.02, "Sn": 0.35}, "threshold_shift_V": -0.218, "largest_force_left_eV_per_angstrom": 0.812, "dopants": {"Be": {"effective_coordination_number": 3.36, "oxygen_bond_angstrom": 1.593, "share_of_its_oxygens_on_Si": 0.4, "share_of_its_oxygens_on_Hf": 0.4}, "Sn": {"effective_coordination_number": 4.66, "oxygen_bond_angstrom": 2.025, "share_of_its_oxygens_on_Si": 0.33, "share_of_its_oxygens_on_Hf": 0.53}}, "Si_O_Si_bridges": 44, "oxygens_on_one_Si": 8, "O_O_bonds": 0}, "structure_from_the_learned_potentials": {"cell_angstrom": [10.5, 10.5, 29.0], "elements": "O O Si O Si O O O O O Si Si O O O O O O O Si O O Si O O O O O Si O O O O Si O Si O Si O O Si O O O Si O O O Si O Si Si Si Si Si O O O O O O O O O Si Si Si Si O Si O Si Hf O O O Hf Hf O O O O O O Hf Hf O O O O O O O O O O O O O O O Hf Hf O O Hf Hf O O Hf Hf O O O Hf O O Hf Hf Hf O Hf O O O O O Hf O O Hf Hf O Hf O O O O Hf Hf O O Hf Hf O O O Be O Be O O O Be O O Sn Be O Sn O O Sn Sn", "tags": "00010011011110000011101100110101000001010110010010111111110011111000000011221221212122212111122122222211211112222122112211212112221121111212111211111111111111111111", "positions_angstrom": [[3.497, 2.172, 6.478], [4.709, 10.22, 8.805], [0.591, 2.062, 8.84], [7.341, 2.51, 9.424], [2.102, 1.363, 6.488], [1.678, 7.81, 5.38], [0.549, 0.698, 12.065], [3.153, 1.141, 12.98], [9.574, 1.588, 8.496], [8.707, 0.595, 10.733], [7.279, 4.047, 9.868], [10.393, 4.274, 10.838], [6.26, 4.333, 11.074], [1.025, 2.388, 5.823], [9.637, 4.157, 6.571], [4.038, 8.484, 6.032], [7.383, 0.137, 8.447], [5.687, 0.768, 6.638], [4.994, 7.87, 10.757], [4.837, 4.855, 11.604], [0.199, 5.737, 10.123], [10.448, 8.305, 9.113], [4.29, 0.996, 9.727], [8.754, 4.276, 10.558], [1.365, 6.654, 7.761], [8.922, 6.267, 8.192], [8.542, 7.322, 10.539], [2.363, 7.711, 10.008], [2.509, 8.99, 6.138], [9.434, 9.138, 12.319], [2.26, 10.498, 5.613], [4.105, 3.531, 12.217], [4.19, 7.248, 8.409], [8.236, 1.189, 9.315], [9.948, 6.637, 5.846], [6.011, 10.142, 7.78], [7.526, 5.428, 6.152], [3.851, 7.072, 9.944], [5.747, 3.474, 6.553], [2.776, 0.694, 10.416], [4.978, 2.168, 7.093], [0.436, 4.37, 12.391], [0.481, 2.79, 10.356], [4.911, 2.234, 8.736], [9.001, 5.64, 6.7], [4.682, 8.661, 13.217], [5.216, 6.1, 6.513], [1.629, 1.094, 8.037], [1.263, 4.892, 13.754], [0.963, 3.523, 8.2], [5.507, 7.677, 12.284], [9.673, 6.872, 9.492], [4.556, 1.966, 12.45], [2.121, 0.259, 11.911], [8.564, 7.806, 12.087], [3.882, 5.526, 10.465], [5.185, 6.082, 12.642], [10.002, 5.776, 17.871], [6.573, 4.87, 8.606], [2.074, 9.091, 7.691], [0.917, 3.086, 18.576], [5.106, 1.256, 11.103], [8.581, 0.961, 13.318], [5.834, 1.979, 13.426], [9.444, 0.264, 12.155], [6.244, 4.941, 6.999], [4.938, 7.596, 7.041], [1.471, 7.997, 8.686], [6.199, 8.6, 7.313], [1.042, 6.544, 6.162], [1.518, 5.007, 5.878], [0.704, 3.779, 6.598], [9.754, 9.809, 19.329], [1.162, 0.89, 15.575], [6.306, 6.545, 21.804], [9.806, 4.022, 21.614], [6.159, 5.725, 19.159], [8.056, 5.429, 22.096], [8.052, 9.309, 23.55], [8.212, 8.755, 18.252], [6.306, 4.02, 21.613], [6.307, 1.163, 18.051], [2.806, 6.544, 21.806], [8.029, 0.048, 19.998], [4.555, 5.43, 22.096], [1.054, 0.182, 22.082], [8.059, 6.87, 23.616], [8.068, 5.384, 19.904], [9.805, 1.301, 21.796], [0.078, 5.158, 14.887], [6.117, 7.655, 19.447], [7.031, 8.086, 12.49], [9.97, 8.448, 15.756], [4.553, 9.31, 23.554], [4.556, 6.869, 23.619], [3.623, 1.656, 15.696], [6.303, 9.273, 21.601], [4.554, 4.056, 23.565], [9.806, 6.547, 21.794], [4.554, 1.614, 23.611], [9.806, 9.276, 21.599], [6.306, 8.019, 23.187], [3.992, 7.945, 16.919], [4.519, 10.324, 19.847], [2.806, 9.27, 21.6], [1.474, 6.43, 18.143], [9.738, 4.3, 19.439], [2.198, 3.787, 14.472], [6.632, 4.391, 17.498], [1.054, 5.43, 22.095], [9.806, 8.017, 23.181], [1.056, 4.056, 23.567], [1.055, 1.613, 23.613], [4.47, 5.073, 19.944], [2.806, 8.019, 23.187], [2.805, 1.296, 21.795], [9.258, 2.986, 16.25], [4.396, 0.94, 17.449], [9.806, 2.763, 23.194], [6.305, 2.762, 23.193], [2.722, 10.1, 17.659], [1.025, 9.451, 16.459], [8.054, 4.056, 23.569], [1.136, 5.282, 19.94], [2.804, 4.02, 21.611], [5.24, 9.444, 17.379], [1.982, 7.538, 16.479], [4.554, 0.18, 22.081], [1.051, 6.868, 23.617], [6.305, 1.297, 21.798], [7.515, 2.614, 17.302], [2.827, 3.88, 19.364], [8.055, 1.614, 23.615], [2.757, 9.429, 19.562], [6.986, 4.454, 14.38], [6.989, 1.974, 15.432], [1.08, 10.461, 19.998], [1.054, 9.308, 23.553], [9.048, 7.424, 17.091], [8.055, 0.183, 22.081], [4.363, 6.978, 15.185], [8.755, 2.742, 18.877], [6.401, 9.552, 19.21], [2.805, 2.762, 23.19], [2.72, 4.995, 17.742], [10.231, 0.29, 17.634], [4.823, 3.82, 15.294], [6.062, 3.018, 14.653], [3.676, 2.281, 18.664], [3.413, 3.207, 15.172], [5.286, 6.478, 17.43], [7.75, 6.48, 15.84], [2.693, 9.527, 15.096], [7.324, 1.397, 14.012], [9.108, 6.575, 12.958], [2.163, 9.219, 12.33], [8.723, 5.366, 14.412], [2.642, 0.693, 14.919], [2.021, 6.304, 13.388], [0.312, 2.1, 16.952], [0.349, 8.313, 18.376], [3.064, 7.608, 18.854], [5.767, 5.514, 15.749], [2.92, 8.006, 13.762]]}, "structure_after_r2SCAN": {"cell_angstrom": [10.5, 10.5, 29.0], "elements": "O O Si O Si O O O O O Si Si O O O O O O O Si O O Si O O O O O Si O O O O Si O Si O Si O O Si O O O Si O O O Si O Si Si Si Si Si O O O O O O O O O Si Si Si Si O Si O Si Hf O O O Hf Hf O O O O O O Hf Hf O O O O O O O O O O O O O O O Hf Hf O O Hf Hf O O Hf Hf O O O Hf O O Hf Hf Hf O Hf O O O O O Hf O O Hf Hf O Hf O O O O Hf Hf O O Hf Hf O O O Be O Be O O O Be O O Sn Be O Sn O O Sn Sn", "tags": "00010011011110000011101100110101000001010110010010111111110011111000000011221221212122212111122122222211211112222122112211212112221121111212111211111111111111111111", "positions_angstrom": [[3.497, 2.172, 6.478], [4.709, 10.22, 8.805], [0.591, 2.062, 8.84], [7.332, 2.504, 9.491], [2.102, 1.363, 6.488], [1.678, 7.81, 5.38], [0.519, 0.655, 12.009], [3.064, 1.299, 12.843], [9.574, 1.588, 8.496], [8.697, 0.531, 10.703], [7.279, 4.062, 9.879], [10.386, 4.306, 10.825], [6.279, 4.425, 11.09], [1.025, 2.388, 5.823], [9.637, 4.157, 6.571], [4.038, 8.484, 6.032], [7.383, 0.137, 8.447], [5.687, 0.768, 6.638], [4.96, 7.93, 10.788], [4.867, 4.944, 11.634], [0.193, 5.759, 10.11], [10.448, 8.305, 9.113], [4.28, 1.012, 9.696], [8.756, 4.289, 10.547], [1.365, 6.654, 7.761], [8.922, 6.267, 8.192], [8.516, 7.318, 10.534], [2.351, 7.712, 10.0], [2.509, 8.99, 6.138], [9.438, 9.08, 12.314], [2.26, 10.498, 5.613], [4.128, 3.619, 12.225], [4.19, 7.248, 8.409], [8.236, 1.189, 9.315], [9.948, 6.637, 5.846], [6.011, 10.142, 7.78], [7.526, 5.428, 6.152], [3.843, 7.12, 9.95], [5.747, 3.474, 6.553], [2.742, 0.797, 10.321], [4.978, 2.168, 7.093], [0.411, 4.476, 12.389], [0.477, 2.812, 10.363], [4.911, 2.234, 8.736], [9.001, 5.64, 6.7], [4.671, 8.789, 13.269], [5.216, 6.1, 6.513], [1.629, 1.094, 8.037], [1.261, 5.177, 13.648], [0.963, 3.523, 8.2], [5.466, 7.805, 12.315], [9.659, 6.886, 9.491], [4.536, 2.039, 12.399], [2.101, 0.308, 11.784], [8.529, 7.762, 12.096], [3.911, 5.589, 10.503], [5.178, 6.174, 12.732], [9.643, 6.324, 17.55], [6.573, 4.87, 8.606], [2.074, 9.091, 7.691], [0.756, 3.812, 18.011], [5.068, 1.276, 11.085], [8.548, 0.92, 13.271], [5.814, 2.029, 13.375], [9.42, 0.202, 12.124], [6.244, 4.941, 6.999], [4.938, 7.596, 7.041], [1.471, 7.997, 8.686], [6.199, 8.6, 7.313], [1.042, 6.544, 6.162], [1.518, 5.007, 5.878], [0.704, 3.779, 6.598], [9.431, 10.474, 18.86], [0.946, 1.441, 15.132], [6.027, 7.063, 21.467], [9.527, 4.54, 21.277], [6.015, 5.943, 18.87], [7.777, 5.947, 21.759], [7.773, 9.827, 23.213], [7.809, 9.306, 17.86], [6.027, 4.538, 21.275], [6.012, 1.368, 17.763], [2.527, 7.062, 21.469], [7.708, 0.493, 19.666], [4.276, 5.948, 21.759], [0.775, 0.7, 21.745], [7.78, 7.388, 23.279], [7.895, 5.881, 19.618], [9.526, 1.819, 21.459], [0.194, 5.53, 14.853], [5.627, 7.971, 18.987], [7.006, 8.158, 12.48], [9.718, 8.919, 15.456], [4.274, 9.828, 23.217], [4.277, 7.387, 23.282], [3.491, 1.911, 15.361], [6.024, 9.791, 21.264], [4.275, 4.574, 23.228], [9.527, 7.065, 21.457], [4.275, 2.132, 23.274], [9.527, 9.794, 21.262], [6.028, 8.537, 22.85], [3.861, 7.804, 17.124], [4.211, 10.906, 19.543], [2.527, 9.788, 21.263], [1.049, 7.059, 17.835], [9.516, 4.759, 19.089], [2.157, 4.053, 14.413], [6.532, 4.436, 17.467], [0.776, 5.948, 21.758], [9.527, 8.535, 22.844], [0.777, 4.574, 23.23], [0.776, 2.131, 23.276], [4.232, 5.563, 19.628], [2.527, 8.537, 22.85], [2.526, 1.814, 21.458], [9.065, 3.657, 15.978], [4.064, 1.341, 17.2], [9.527, 3.281, 22.857], [6.026, 3.28, 22.856], [2.21, 10.89, 17.418], [0.784, 10.006, 16.081], [7.775, 4.574, 23.232], [0.848, 5.782, 19.574], [2.525, 4.538, 21.274], [4.604, 9.674, 17.246], [1.892, 8.13, 16.277], [4.275, 0.698, 21.743], [0.772, 7.386, 23.279], [6.026, 1.815, 21.461], [7.389, 2.758, 17.199], [2.609, 4.503, 18.983], [7.776, 2.132, 23.278], [2.438, 10.047, 19.227], [6.985, 4.557, 14.18], [7.054, 2.131, 15.307], [0.722, 11.009, 19.666], [0.775, 9.826, 23.216], [8.68, 7.965, 16.729], [7.776, 0.701, 21.744], [4.047, 7.189, 15.155], [8.731, 3.04, 18.674], [6.06, 9.917, 18.939], [2.526, 3.28, 22.853], [2.662, 5.894, 17.514], [9.876, 0.948, 17.153], [4.829, 3.994, 15.117], [6.107, 3.16, 14.525], [3.459, 2.948, 18.173], [3.412, 3.447, 14.965], [5.455, 6.54, 17.024], [7.613, 6.704, 15.543], [2.213, 10.003, 14.626], [7.301, 1.454, 13.922], [8.957, 6.478, 12.955], [2.322, 9.27, 12.093], [8.782, 5.327, 14.555], [2.432, 1.095, 14.489], [2.033, 6.531, 13.188], [0.21, 2.706, 16.461], [-0.053, 8.869, 18.002], [2.55, 8.152, 18.8], [5.642, 5.819, 15.174], [2.824, 8.264, 13.772]]}, "run_times": ["melt and quench of 2 cells with the learned potential PET-MAD, 64 runs (164 atoms): 2,167 to 7,486 s each on 4 vCPUs (AMD EPYC, Intel Xeon).", "r²SCAN relaxation, 128 runs (164 atoms): 135 to 988 s each on 16 vCPUs (AMD EPYC, Intel Xeon).", "HSE06 single point, 4 runs (164 atoms): 730 to 1,393 s each on 16 vCPUs (AMD EPYC, Intel Xeon)."]}